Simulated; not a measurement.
{"material": "amorphous SiO₂/largely crystalline HfO₂ with an oxide layer of 75% Li and 25% Pb", "family": "dipole layers between amorphous silica and largely crystalline hafnia", "design": {"dopant": "Li", "codopant": "Pb", "share": 25}, "added_cations_1e14_per_cm2": {"Li": 5.44, "Pb": 1.81}, "method": "Learned potentials made this structure. NEP89 quenched the two films, and PET-MAD relaxed them, and then, with every mass set to 25 u, melted the middle of the stack at 5000 K, held it at 3200 K for 4.5 ps, cooled it to 1400 K in 9 ps and then to 100 K, and relaxed it. r²SCAN at 500 eV (PAW, Γ point, dipole correction) then relaxed it for up to 12 steps, towards 0.12 eV/Å. Atoms tagged 0 stayed where the potentials put them, and those tagged 2 moved as one body. The undoped stacks' and crystalline oxides' values were calculated beforehand in the DFT code, with the same PAW files. A threshold shift is the vacuum step of a blank, which is the same stack with a layer of HfO₂, less this stack's.", "check_against_measurements": "This method missed its check: for six elements, differences between mean shifts were 0.32 V off, where 0.25 was allowed and predicting no change gives 0.44. That supports a large change's direction, and not its size. The other quantities are unchecked. No measured shift was compared for Li. No measured shift was compared for Pb.", "limits": "There is no silicon channel, gate metal or fixed charge, and the layer was put at the interface by hand. The potentials have no explicit long-range electrostatics. PET-MAD's energies favour large dipoles more than r²SCAN's do, so it probably exaggerates differences between layers. The slab's free faces can set its gap. The melt's height is fixed by an assumed volume for each oxide, which the added thickness mostly repeats.", "note": "This is one small glass. Its step scatters from glass to glass by 0.6 to 1.2 V, depending on the layer, so only the mean of many is a prediction. A state's shares are as the DFT code divides it among the atoms, and another division would give other shares.", "zero_of_the_shifts": "The blank only adds HfO₂ to HfO₂, which should shift nothing, yet its vacuum step lies 0.26 ± 0.05 V from that of the stack with no layer, for an unknown cause. So the zero of these shifts is unsure by about that much, and those from the blank were mostly more negative than the measured ones.", "threshold_shift_of_all_cells_V": {"mean": -0.996, "standard_error": 0.079, "cells": 126, "mean_from_the_stack_with_no_layer": -0.726}, "r2SCAN": {"vacuum_step_hafnia_less_silica_eV": -1.175, "slab_gap_eV": 4.316, "highest_filled_state_shares": {"O": 0.9, "Si": 0.0, "Hf": 0.04, "Li": 0.0, "Pb": 0.05}, "lowest_empty_state_shares": {"O": 0.42, "Si": 0.02, "Hf": 0.18, "Li": 0.03, "Pb": 0.35}, "threshold_shift_V": 0.207, "largest_force_left_eV_per_angstrom": 0.069, "dopants": {"Li": {"effective_coordination_number": 2.91, "oxygen_bond_angstrom": 1.939, "share_of_its_oxygens_on_Si": 0.77, "share_of_its_oxygens_on_Hf": 0.46}, "Pb": {"effective_coordination_number": 3.93, "oxygen_bond_angstrom": 2.411, "share_of_its_oxygens_on_Si": 0.38, "share_of_its_oxygens_on_Hf": 0.62}}, "Si_O_Si_bridges": 42, "oxygens_on_one_Si": 12, "O_O_bonds": 0}, "structure_from_the_learned_potentials": {"cell_angstrom": [10.5, 10.5, 28.0], "elements": "O O O Si O O Si O O Si Si Si O O Si Si O Si O Si O Si Si Si O O Si O Si O O O Si Si O O Si O O Si O O Si O O O O O O O O O O Si O Si Si O O Si O O O O O O O O Si O O O O Hf Hf O O O O O O O O Hf Hf O O Hf O O O Hf O O O O Hf Hf O O O O Hf O Hf O O O Hf O Hf Hf O O O O O Hf Hf Hf O O O Hf Hf O O Hf O Hf O O O Hf O Hf O O O O Hf O Hf O O Li Li Li Li O Li Li Pb O O O Pb", "tags": "0110111100111100010000100000110111010111101111010000110011100111100010102121122122212112121111111122221112222122121112211221221112222211211222111111111111111", "positions_angstrom": [[9.99, 1.163, 5.416], [6.423, 1.319, 10.795], [4.349, 7.69, 14.402], [6.334, 0.602, 7.206], [10.389, 8.452, 9.37], [7.132, 5.341, 12.376], [8.04, 3.968, 11.931], [8.749, 9.236, 13.8], [8.33, 4.993, 7.908], [7.31, 4.896, 9.172], [10.441, 1.653, 9.291], [3.589, 7.783, 9.319], [8.132, 9.852, 11.042], [0.648, 2.843, 10.119], [10.016, 8.405, 7.796], [2.273, 7.023, 7.026], [2.165, 5.665, 6.128], [7.6, 6.693, 11.47], [5.89, 4.426, 8.492], [10.462, 2.546, 6.205], [2.137, 4.033, 8.197], [7.879, 7.685, 5.982], [1.896, 3.604, 14.918], [8.198, 4.75, 6.292], [9.816, 9.944, 7.296], [5.176, 10.099, 6.654], [4.969, 8.501, 6.876], [7.59, 0.715, 6.187], [6.352, 1.587, 12.418], [7.177, 6.347, 9.951], [8.616, 7.689, 7.42], [5.096, 2.241, 13.098], [10.371, 5.632, 11.472], [7.722, 9.437, 12.582], [2.608, 6.528, 8.551], [7.792, 3.879, 10.331], [9.007, 10.452, 5.97], [9.589, 4.372, 12.184], [1.93, 3.557, 13.261], [7.606, 0.515, 9.999], [1.322, 9.016, 11.58], [3.49, 7.952, 6.431], [2.507, 4.744, 12.327], [9.234, 6.807, 11.587], [8.89, 1.443, 9.706], [3.844, 5.362, 12.914], [8.546, 9.016, 5.219], [1.261, 5.919, 12.312], [6.987, 0.029, 8.571], [0.841, 7.789, 7.075], [8.214, 6.169, 5.449], [1.482, 3.083, 5.844], [2.654, 4.307, 10.781], [3.831, 9.238, 14.871], [6.249, 7.796, 6.138], [5.566, 3.624, 7.093], [1.485, 4.149, 9.659], [6.936, 7.95, 12.265], [0.802, 0.367, 9.659], [2.477, 4.132, 6.612], [10.492, 2.224, 7.788], [7.631, 2.635, 12.707], [3.917, 7.553, 10.854], [2.523, 9.034, 9.197], [0.611, 2.77, 15.48], [5.664, 2.043, 7.406], [4.088, 3.887, 6.465], [4.992, 8.235, 8.464], [1.135, 9.33, 10.031], [6.736, 4.058, 6.045], [0.367, 5.345, 9.957], [9.41, 3.754, 5.862], [3.56, 0.331, 20.767], [8.951, 0.336, 18.517], [2.147, 5.588, 21.252], [7.618, 4.023, 16.982], [2.491, 0.33, 17.179], [8.768, 2.089, 22.732], [8.77, 9.085, 22.733], [2.448, 5.675, 19.154], [1.032, 0.338, 20.967], [6.283, 3.84, 20.967], [0.71, 9.089, 22.779], [6.533, 5.712, 17.068], [10.064, 0.338, 22.359], [7.754, 0.068, 16.919], [2.44, 9.029, 19.064], [2.148, 9.088, 21.253], [5.12, 4.883, 15.627], [8.769, 5.59, 22.734], [4.935, 9.813, 15.942], [8.66, 3.753, 18.628], [2.595, 7.244, 17.18], [7.087, 6.339, 15.013], [7.606, 5.682, 19.056], [3.644, 10.082, 13.498], [3.929, 7.299, 18.653], [5.372, 6.022, 14.067], [8.811, 7.332, 20.775], [3.518, 9.086, 22.725], [8.812, 0.333, 20.776], [0.71, 2.089, 22.78], [1.286, 9.077, 17.324], [7.65, 9.085, 19.1], [1.3, 5.664, 17.41], [6.284, 0.34, 20.967], [3.559, 3.835, 20.769], [1.031, 3.838, 20.964], [4.812, 7.338, 22.354], [10.091, 5.368, 18.446], [7.4, 9.089, 21.26], [2.146, 2.089, 21.252], [4.975, 9.297, 18.757], [5.958, 2.088, 22.78], [5.331, 7.384, 17.18], [3.156, 2.636, 15.317], [2.074, 3.778, 17.5], [4.811, 0.337, 22.353], [10.064, 3.837, 22.358], [1.168, 1.89, 17.19], [2.351, 1.972, 19.189], [1.033, 7.337, 20.966], [6.285, 7.34, 20.969], [3.66, 3.744, 18.72], [4.812, 3.838, 22.353], [5.958, 5.588, 22.781], [10.195, 9.112, 18.786], [6.404, 9.105, 17.338], [10.059, 2.232, 18.325], [7.398, 2.089, 21.259], [3.517, 2.086, 22.723], [3.518, 5.589, 22.724], [0.711, 5.587, 22.779], [10.064, 7.337, 22.358], [4.718, 2.131, 18.124], [9.123, 7.354, 18.63], [3.561, 7.334, 20.768], [7.695, 2.019, 19.174], [10.464, 0.157, 16.823], [8.809, 3.836, 20.776], [7.399, 5.589, 21.261], [5.958, 9.09, 22.78], [3.76, 0.43, 18.698], [0.074, 7.377, 16.964], [6.671, 0.095, 13.056], [2.294, 7.459, 11.74], [4.416, 8.949, 12.076], [8.992, 0.019, 15.462], [2.646, 6.963, 15.241], [7.885, 7.51, 17.047], [1.756, 9.651, 13.258], [3.477, 1.544, 13.564], [9.139, 7.154, 14.89], [2.246, 8.941, 15.314], [4.903, 5.294, 18.417], [1.751, 5.194, 15.386], [5.395, 2.478, 15.641]]}, "structure_after_r2SCAN": {"cell_angstrom": [10.5, 10.5, 28.0], "elements": "O O O Si O O Si O O Si Si Si O O Si Si O Si O Si O Si Si Si O O Si O Si O O O Si Si O O Si O O Si O O Si O O O O O O O O O O Si O Si Si O O Si O O O O O O O O Si O O O O Hf Hf O O O O O O O O Hf Hf O O Hf O O O Hf O O O O Hf Hf O O O O Hf O Hf O O O Hf O Hf Hf O O O O O Hf Hf Hf O O O Hf Hf O O Hf O Hf O O O Hf O Hf O O O O Hf O Hf O O Li Li Li Li O Li Li Pb O O O Pb", "tags": "0110111100111100010000100000110111010111101111010000110011100111100010102121122122212112121111111122221112222122121112211221221112222211211222111111111111111", "positions_angstrom": [[9.99, 1.163, 5.416], [6.455, 1.302, 10.753], [4.449, 7.561, 14.235], [6.334, 0.602, 7.206], [10.384, 8.442, 9.366], [7.112, 5.322, 12.303], [8.043, 3.949, 11.904], [8.799, 9.152, 13.715], [8.33, 4.993, 7.908], [7.31, 4.896, 9.172], [10.467, 1.633, 9.288], [3.596, 7.761, 9.315], [8.167, 9.826, 10.994], [0.669, 2.82, 10.121], [10.016, 8.405, 7.796], [2.273, 7.023, 7.026], [2.165, 5.665, 6.128], [7.609, 6.686, 11.426], [5.89, 4.426, 8.492], [10.462, 2.546, 6.205], [2.137, 4.033, 8.197], [7.879, 7.685, 5.982], [1.895, 3.38, 14.732], [8.198, 4.75, 6.292], [9.816, 9.944, 7.296], [5.176, 10.099, 6.654], [4.969, 8.501, 6.876], [7.59, 0.715, 6.187], [6.373, 1.555, 12.359], [7.173, 6.353, 9.916], [8.616, 7.689, 7.42], [5.075, 2.176, 12.98], [10.376, 5.594, 11.464], [7.761, 9.41, 12.528], [2.608, 6.528, 8.551], [7.82, 3.868, 10.304], [9.007, 10.452, 5.97], [9.585, 4.349, 12.189], [1.951, 3.385, 13.08], [7.64, 0.501, 9.973], [1.303, 8.944, 11.575], [3.49, 7.952, 6.431], [2.515, 4.659, 12.26], [9.24, 6.773, 11.563], [8.917, 1.434, 9.697], [3.844, 5.254, 12.87], [8.546, 9.016, 5.219], [1.275, 5.843, 12.297], [6.987, 0.029, 8.571], [0.841, 7.789, 7.075], [8.214, 6.169, 5.449], [1.482, 3.083, 5.844], [2.688, 4.312, 10.702], [3.888, 9.074, 14.724], [6.249, 7.796, 6.138], [5.566, 3.624, 7.093], [1.48, 4.133, 9.642], [6.944, 7.949, 12.2], [0.824, 0.345, 9.658], [2.477, 4.132, 6.612], [10.492, 2.224, 7.788], [7.618, 2.628, 12.682], [3.938, 7.486, 10.836], [2.535, 9.015, 9.213], [0.599, 2.561, 15.279], [5.664, 2.043, 7.406], [4.088, 3.887, 6.465], [4.992, 8.235, 8.464], [1.138, 9.3, 10.035], [6.736, 4.058, 6.045], [0.35, 5.313, 9.943], [9.41, 3.754, 5.862], [3.642, 0.071, 20.527], [9.026, 0.105, 18.285], [2.23, 5.328, 21.012], [7.689, 3.762, 16.749], [2.545, 0.078, 16.948], [8.851, 1.829, 22.491], [8.853, 8.825, 22.492], [2.523, 5.428, 18.919], [1.115, 0.078, 20.726], [6.366, 3.58, 20.727], [0.793, 8.829, 22.538], [6.622, 5.459, 16.878], [10.147, 0.078, 22.119], [7.813, -0.167, 16.71], [2.516, 8.781, 18.829], [2.231, 8.828, 21.012], [5.177, 4.657, 15.45], [8.852, 5.33, 22.494], [4.948, 9.638, 15.842], [8.743, 3.498, 18.388], [2.672, 7.007, 16.94], [7.17, 6.111, 14.858], [7.677, 5.431, 18.823], [3.718, 9.96, 13.378], [4.002, 7.052, 18.417], [5.436, 5.853, 13.939], [8.894, 7.072, 20.534], [3.601, 8.826, 22.485], [8.895, 0.073, 20.535], [0.792, 1.829, 22.539], [1.344, 8.842, 17.112], [7.728, 8.837, 18.877], [1.37, 5.432, 17.188], [6.367, 0.08, 20.726], [3.641, 3.575, 20.528], [1.113, 3.578, 20.724], [4.894, 7.078, 22.113], [10.155, 5.124, 18.209], [7.482, 8.829, 21.019], [2.229, 1.829, 21.011], [5.053, 9.037, 18.572], [6.04, 1.828, 22.54], [5.414, 7.142, 16.96], [3.124, 2.375, 15.14], [2.131, 3.544, 17.283], [4.894, 0.077, 22.112], [10.147, 3.577, 22.118], [1.247, 1.655, 16.952], [2.427, 1.716, 18.944], [1.116, 7.077, 20.725], [6.368, 7.08, 20.728], [3.722, 3.501, 18.49], [4.894, 3.578, 22.112], [6.041, 5.328, 22.54], [10.272, 8.861, 18.562], [6.483, 8.859, 17.152], [10.138, 1.999, 18.097], [7.481, 1.829, 21.018], [3.599, 1.826, 22.482], [3.601, 5.329, 22.483], [0.794, 5.327, 22.538], [10.146, 7.077, 22.118], [4.781, 1.886, 17.9], [9.204, 7.106, 18.409], [3.643, 7.074, 20.527], [7.775, 1.764, 18.933], [10.522, -0.07, 16.612], [8.892, 3.576, 20.535], [7.482, 5.329, 21.02], [6.041, 8.83, 22.54], [3.836, 0.168, 18.449], [0.141, 7.136, 16.738], [6.742, 0.088, 13.023], [2.332, 7.419, 11.762], [4.534, 8.803, 12.048], [9.053, -0.108, 15.262], [2.691, 6.755, 14.995], [7.967, 7.286, 16.84], [1.791, 9.544, 13.25], [3.466, 1.402, 13.356], [9.21, 6.993, 14.708], [2.286, 8.732, 15.094], [4.971, 5.049, 18.201], [1.772, 4.969, 15.184], [5.422, 2.25, 15.458]]}, "run_times": ["melt and quench of 2 cells with the learned potential PET-MAD, 64 runs (157 atoms): 3,296 to 5,521 s each on 4 vCPUs (AMD EPYC, Intel Xeon).", "r²SCAN relaxation, 126 runs (157 atoms): 100 to 691 s each on 16 vCPUs (AMD EPYC, Intel Xeon).", "HSE06 single point, 4 runs (157 atoms): 333 to 671 s each on 16 vCPUs (AMD EPYC, Intel Xeon)."]}